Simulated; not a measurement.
{"formula": "C14H6S4", "space_group": "C2/c", "property": "electric field gradients and quadrupole couplings", "method": {"name": "r²SCAN+rVV10", "program": "dft", "known_error": "In our tests on 74 crystals, 83 quadrupole couplings of various elements lay typically 10% from the measured ones, and within 25% four times in five, though small ones can be far off."}, "notes": ["The gradients are for atoms at rest. Vzz is the tensor's principal value of largest size. A coupling is the size of eQVzz/h, for the isotope's tabulated quadrupole moment Q (Stone, IAEA, INDC(NDS)-0833, 2021). A site's number counts its element's sites in the structure's order.", "Our tests had no ²H. Where water or a CH₃, NH₃ or NH₄ group turns, a measured coupling is an average, and can be far smaller.", "The remaining notes are on the crystal's structure and ground state.", "In a crystal of molecules, the gap in r²SCAN+rVV10 was typically 35 to 45% narrower than by G₀W₀ in our tests."], "caution": "Some of these results are doubtful; see the notes after them.", "values": {"sites": {"C1": {"Vzz_1e21_V_per_m2": 1.91, "asymmetry": 0.1}, "C2": {"Vzz_1e21_V_per_m2": 1.62, "asymmetry": 0.57}, "C3": {"Vzz_1e21_V_per_m2": -2.36, "asymmetry": 0.25}, "C4": {"Vzz_1e21_V_per_m2": -1.61, "asymmetry": 0.78}, "C5": {"Vzz_1e21_V_per_m2": -1.92, "asymmetry": 0.43}, "C6": {"Vzz_1e21_V_per_m2": -2.3, "asymmetry": 0.33}, "C7": {"Vzz_1e21_V_per_m2": 1.66, "asymmetry": 0.45}, "H1": {"Vzz_1e21_V_per_m2": 2.87, "asymmetry": 0.09, "isotope": "2H", "quadrupole_coupling_size_MHz": 0.198, "highest_NQR_line_MHz": 0.153}, "H2": {"Vzz_1e21_V_per_m2": 2.92, "asymmetry": 0.09, "isotope": "2H", "quadrupole_coupling_size_MHz": 0.202, "highest_NQR_line_MHz": 0.156}, "H3": {"Vzz_1e21_V_per_m2": 2.93, "asymmetry": 0.06, "isotope": "2H", "quadrupole_coupling_size_MHz": 0.203, "highest_NQR_line_MHz": 0.155}, "S1": {"Vzz_1e21_V_per_m2": 17.1, "asymmetry": 0.67, "Vzz_axis": "at 42° to its shortest bond (to C)", "isotope": "33S", "quadrupole_coupling_size_MHz": 28.7, "highest_NQR_line_MHz": 15.4}, "S2": {"Vzz_1e21_V_per_m2": -19.1, "asymmetry": 0.97, "isotope": "33S", "quadrupole_coupling_size_MHz": 32.0, "highest_NQR_line_MHz": 18.4}}}, "structure": {"cell": {"a": 18.337, "b": 4.309, "c": 14.78, "beta": 95.96}, "sites": [["C", "8f", 0.0273, 0.0728, 0.4155], ["C", "8f", 0.0394, 0.1939, 0.0632], ["C", "8f", 0.0658, 0.1188, 0.9785], ["C", "8f", 0.09, 0.3937, 0.1143], ["C", "8f", 0.1516, 0.4693, 0.0719], ["C", "8f", 0.1768, 0.2648, 0.7059], ["C", "8f", 0.2013, 0.3328, 0.6237], ["H", "8f", 0.0481, 0.1292, 0.3514], ["H", "8f", 0.2031, 0.1196, 0.7592], ["H", "8f", 0.2521, 0.2442, 0.6026], ["S", "8f", 0.094, 0.4372, 0.7199], ["S", "8f", 0.1506, 0.2921, 0.9662]], "relaxed_in": "r²SCAN+rVV10", "starting_structure": "a measured one from the Crystallography Open Database"}, "ground_state": {"method": "r²SCAN+rVV10", "program": "dft", "energy_above_hull_meV_per_atom": 196, "magnetic_order": "none"}, "notes_on_the_results": {"notes": ["By Löwdin's projections, S1's p orbital along the axis of Vzz holds 0.96 electrons, and the two across it 1.51 each on average; S2's p orbital along the axis of Vzz holds 1.73 electrons, and the two across it 1.16 each on average. These counts move charge from anions to cations, so they compare only between sites with like neighbours, and to about 0.03 electron. In our tests such counts followed large changes of a gradient, but not always those of about 10%.", "Where the asymmetry is near 1, Vzz's sign and axis say little."]}, "run_times": {"this_property": ["r²SCAN+rVV10 single point with electric field gradients (48 atoms, 80 k-points): 17 s on 16 vCPUs (AMD EPYC).", "r²SCAN+rVV10 single point (48 atoms, 80 k-points): 23 s on 16 vCPUs (AMD EPYC).", "Together these used 11 vCPU-minutes."]}}